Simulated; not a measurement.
{"formula": "SrAu2(SO4)4", "space_group": "Fddd", "property": "dielectric response", "method": {"name": "r²SCAN perturbation theory, at 0 K", "program": "dft", "known_error": "In our tests against measurements, in r²SCAN, electronic permittivities under 5, in transition metals' compounds, were typically 10% off (4 crystals), and static ones under 20 were 4% off (85, mostly measured at room temperature)."}, "notes": ["The indices and the reflectance, at normal incidence, hold well below the gap and above the vibrations, and the polarisability is by Clausius and Mossotti's relation. A single permittivity is a mean over directions, and the single index and the reflectance follow from the mean electronic permittivity. The principal indices are listed lowest first, and the birefringence is their spread.", "Tensors have x along a and y in the plane of a and b, and a Born tensor is that of the atom at its site's listed position, with a row for each direction of the field. An element's sites are numbered in the structure's order.", "The listed frequencies are harmonic, at Γ and transverse, with each degenerate set given once. Stability away from Γ wasn't calculated.", "The values leave out spin–orbit coupling.", "The remaining notes are on the crystal's structure and ground state.", "In our tests on compounds of Rh, Ir, Pd, Pt or Au with oxygen or a halogen, the gap in r²SCAN was typically 30 to 50% narrower than HSE06's, which may itself be too wide."], "caution": "Some of these results are doubtful; see the notes after them.", "structure": {"origin_choice": 2, "cell": {"a": 9.839, "b": 15.754, "c": 19.2}, "sites": [["Sr", "8a", 0.125, 0.125, 0.125], ["Au", "16d", 0.5, 0.5, 0.5], ["S", "32h", 0.0483, 0.3054, 0.9897], ["O", "32h", 0.0268, 0.3674, 0.7127], ["O", "32h", 0.0734, 0.0134, 0.2127], ["O", "32h", 0.0831, 0.0383, 0.6992], ["O", "32h", 0.1011, 0.3224, 0.3127]], "relaxed_in": "r²SCAN", "starting_structure": "a calculated one from the Materials Cloud three-dimensional crystals database, as copied in the data set Massive Atomic Diversity"}, "values": {"static_permittivity": 5.56, "electronic_permittivity": 2.94, "ionic_permittivity": 2.63, "refractive_index": 1.71, "principal_refractive_indices": [1.466, 1.773, 1.874], "birefringence": 0.408, "reflectance_below_the_gap": 0.069, "electronic_polarisability_Å3_per_formula_unit": 34.8, "static_permittivity_tensor": [[6.66, 0, 0], [0, 6.7, 0], [0, 0, 3.33]], "electronic_permittivity_tensor": [[3.14, 0, 0], [0, 3.51, 0], [0, 0, 2.15]], "born_charges_e": [{"site": "Sr", "mean": 3.3, "tensor": [[3.58, 0, 0], [0, 3.31, 0], [0, 0, 3.02]]}, {"site": "Au", "mean": 2.19, "tensor": [[2.35, 0.87, 0.82], [0.87, 3.33, -0.06], [0.47, 0.01, 0.9]]}, {"site": "S", "mean": 3.52, "tensor": [[3.89, 0.28, 1.5], [0.49, 4.33, 2.36], [-0.37, -0.41, 2.34]]}, {"site": "O1", "mean": -1.3, "tensor": [[-0.53, 0.23, 0.17], [-0.22, -2.78, -1.09], [-0.08, -0.11, -0.6]]}, {"site": "O2", "mean": -1.48, "tensor": [[-1.14, -0.42, 0.59], [-0.19, -2.11, 0.41], [0.11, 0.72, -1.19]]}, {"site": "O3", "mean": -1.29, "tensor": [[-2.4, 0.56, 0.61], [1.11, -0.9, -0.44], [-0.08, 0.08, -0.57]]}, {"site": "O4", "mean": -1.36, "tensor": [[-1.88, 0.28, 0.38], [0.16, -1.02, 0.32], [0.68, -0.23, -1.18]]}], "infrared_active_frequencies_cm-1": [27, 33, 65, 70, 71, 80, 91, 103, 108, 127, 138, 147, 151, 157, 169, 181, 192, 195, 235, 238, 257, 278, 284, 284, 321, 323, 334, 419, 419, 428, 554, 555, 564, 576, 578, 586, 607, 607, 609, 704, 706, 708, 864, 866, 877, 903, 906, 910, 1152, 1153, 1159, 1318, 1318, 1322], "permittivity_that_each_adds": [0.0, 0.0, 0.03, 0.01, 0.0, 0.01, 0.01, 0.01, 0.3, 0.27, 0.12, 0.07, 0.21, 0.17, 0.06, 0.01, 0.09, 0.01, 0.0, 0.0, 0.0, 0.0, 0.05, 0.04, 0.13, 0.31, 0.0, 0.0, 0.0, 0.0, 0.0, 0.04, 0.0, 0.01, 0.05, 0.0, 0.0, 0.0, 0.0, 0.0, 0.01, 0.02, 0.1, 0.27, 0.01, 0.0, 0.01, 0.05, 0.0, 0.03, 0.06, 0.0, 0.01, 0.04], "other_optical_frequencies_cm-1": [22, 40, 46, 62, 66, 67, 71, 100, 101, 104, 105, 112, 116, 125, 135, 150, 150, 150, 155, 167, 177, 184, 187, 198, 201, 258, 258, 259, 269, 275, 281, 301, 303, 313, 313, 339, 384, 385, 428, 429, 429, 542, 545, 556, 556, 558, 559, 560, 562, 567, 577, 577, 579, 580, 587, 611, 659, 661, 672, 674, 716, 888, 905, 919, 921, 922, 923, 939, 945, 990, 1013, 1157, 1167, 1169, 1195, 1216, 1300, 1308, 1309, 1328, 1376], "highest_polar_longitudinal_frequency_cm-1": 1357}, "ground_state": {"method": "r²SCAN", "program": "dft", "energy_above_hull_meV_per_atom": 0, "magnetic_order": "none"}, "notes_on_the_results": {"notes": ["Of the 2.63 that the ions add to the mean permittivity, 0.31 comes from the vibration at 323 cm⁻¹ (kinetic energy 60% O, 20% S and 19% Au), 0.30 from that at 108 cm⁻¹ (55% Sr and 29% O) and 0.27 from that at 127 cm⁻¹ (41% O, 34% Sr, 15% S and 10% Au). The polar vibrations' mean frequency, weighted by what each adds and taken over inverse squares, is 179 cm⁻¹. That leaves out those under 108 cm⁻¹, which together add only 0.07.", "The lowest optical vibration's kinetic energy is 72% O and 23% S, and the highest one's 56% O and 44% S.", "The lowest vibration at Γ, at 22 cm⁻¹, is too near zero to tell whether the crystal would distort.", "The structure's symmetry forbids piezoelectricity."]}, "run_times": {"this_property": ["r²SCAN DFPT Γ-point phonons, permittivity and Born charges with their ground state (46 atoms, 3×3×3 k-mesh, further k-points of its own for the field's response): 4.7 min on 16 vCPUs (AMD EPYC)."]}}